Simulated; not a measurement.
{"formula": "K2CN2", "space_group": "C2/m", "property": "Bader charges", "method": {"name": "r²SCAN, with Bader's analysis of the density", "program": "our DFT code", "known_error": "In our tests on over 100 crystals, our DFT code's and VASP's mean charges of an element differed by 0.01 e in the median, and by about 0.3 e at most, in perchlorates, where our DFT code's match a calculation with all the electrons."}, "notes": ["A Bader charge is not an oxidation state: in a salt it's usually smaller, and in an alloy it also counts how the atoms share the space.", "Our own script averages the atoms' charges, and gives any maximum of the density on a bond between two like atoms of a non-metal or metalloid to those atoms.", "The remaining notes are on the crystal's structure and ground state.", "The gap in r²SCAN is typically 20 to 30% too narrow, by our tests."], "caution": "The crystal's structure or ground state is in some doubt; see the notes after the results.", "values": {"mean_charges_e": {"K": 0.83, "C": 1.57, "N": -1.62}, "mean_basin_volumes_Å3": {"K": 20.2, "C": 7.0, "N": 21.0}}, "structure": {"cell": {"a": 5.784, "b": 5.686, "c": 5.74, "beta": 108.41}, "sites": [["K", "4i", 0.3239, 0, 0.7127], ["C", "2a", 0, 0, 0], ["N", "4i", 0.1606, 0, 0.2021]], "relaxed_in": "r²SCAN", "starting_structure": "a calculated one from the Materials Project"}, "ground_state": {"method": "r²SCAN", "program": "our DFT code", "energy_above_hull_meV_per_atom": 0, "magnetic_order": "none"}, "notes_on_the_results": {"notes": ["The remaining notes are on the crystal's structure and ground state.", "Learned potentials relaxed some other structures of this formula and put them higher, and DFT didn't calculate them, so one may still be lower."]}, "run_times": {"this_property": ["Our DFT code, r²SCAN single point with Bader charges (5 atoms, 484 k-points): 7 s on 4 vCPUs (AMD EPYC)."]}}